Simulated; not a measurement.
{"formula": "BaAu2Zn5", "space_group": "Immm", "property": "optical response and colour of a metal", "method": {"name": "r²SCAN", "program": "dft", "known_error": "In our tests on 21 metals, its reflectance near 633 nm missed the measured one by 4 percentage points in the median, but by 19 to 28 in copper, TiN and AuAl₂, and in an earlier test by 38 in VN."}, "notes": ["The spectrum is that of independent particles, without local fields or spin–orbit coupling. The free electrons' damping isn't calculated, but taken as 0.1 eV. The transitions between bands are smeared by 0.1 eV, and their lifetimes, which would smooth peaks and dips, are left out.", "A reflectance is a flat surface's at normal incidence, and the colour is that of its mirror reflection in daylight. They and ε are means over polarisations. The film is free-standing and has that mean ε, and the sunlight is AM1.5G. The sphere is far smaller than the wavelength, and a value for a range is a mean over photon energy.", "r²SCAN puts the filled d bands of Au too high, so any transitions from them begin too low, in a true metal by some tenths of an eV.", "The lowest plasmon is taken as the first energy at which ε₁ rises through zero with an ε₂ under 2, or under 5 if that zero is sharp. The strongest peak of energy loss can lie far higher. Over 8 eV ε₁ often grazes zero, so the plasmon can be many eV wide, and another zero could have counted. Its energy hasn't been tested against measurement."], "structure": {"cell": {"a": 4.299, "b": 7.252, "c": 10.29}, "sites": [["Ba", "2a", 0, 0, 0], ["Au", "4j", 0.5, 0, 0.2551], ["Zn", "2d", 0.5, 0, 0.5], ["Zn", "8l", 0, 0.1794, 0.3599]], "relaxed_in": "r²SCAN", "starting_structure": "a calculated one from the Alexandria database"}, "values": {"unscreened_plasma_energy_of_free_electrons_eV": 5.42, "least_unscreened_plasma_energy_over_polarisations_eV": 4.79, "polarisation_of_plasmon_and_onset": "along a", "lowest_plasmon_eV": 10.79, "interband_onset_eV": null, "reflectance_percent": {"450 nm": 71, "550 nm": 74, "633 nm": 72, "650 nm": 72}, "permittivity_at_633_nm": {"ε1": -16, "ε2": 23}, "interband_ε2": {"0.5 eV": 71, "0.75 eV": 43, "1 eV": 44, "1.25 eV": 34, "1.5 eV": 29, "2 eV": 21, "3 eV": 6.2, "5 eV": 5.2}, "plasmonic_quality_−ε1/ε2_at_633_nm": 0.73, "colour_CIELAB": {"L*": 88, "a*": -1, "b*": 1, "C*": 2}, "sunlight_absorbed_by_an_opaque_piece_percent": 27, "daylight_through_a_10_nm_film_percent": 22, "width_of_hyperbolic_range_eV": 0.0, "absorption_of_a_small_sphere_in_water_um2_per_um3": {"400 to 700 nm": 15, "700 to 1350 nm": 3.7}, "mean_interband_ε2_from_800_to_2500_nm": 41}, "ground_state": {"method": "r²SCAN", "program": "dft", "energy_above_hull_meV_per_atom": 84, "magnetic_order": "none"}, "notes_on_the_results": {"notes": ["The free electrons' plasma energy is 5.42 eV (6.0 along a, 4.8 along b and 5.4 along c). The plasmon is given for light polarised along a, where the crystal conducts best. With the transitions between bands, the lowest plasmon lies at 10.79 eV, where that polarisation's ε₁ rises through zero and ε₂, with the free electrons' part, is 1.3.", "Up to 8 eV, the mean ε₂ of the transitions between bands has a local peak of 5.2 at 5.0 eV. For light polarised along a, the ε₂ of the transitions between bands is already over 1 at 0.3 eV, the lowest energy that is looked at, so no onset is given. A clear window, in which it stays under 1 just above the plasmon, is looked for only where the plasmon lies under 5 eV.", "At 633 nm, depending on the polarisation, it reflects 72% along a, 69% along b and 76% along c, a contrast of 7 points.", "Between 0.5 and 5 eV, a small sphere of it in water absorbs with its most prominent peak at 4.22 eV, where its cross-section for each volume is 104 μm² per μm³ and ε is −2.5 + 3.6i for the polarisation that absorbs most. The sphere's plasmon needs ε₁ near −3.5 and a small ε₂."]}, "run_times": {"this_property": ["r²SCAN single point with independent-particle optics (8 atoms, 360 k-points, 108 bands, k·p interpolation between the k-points): 92 s on 4 vCPUs (AMD EPYC)."]}}